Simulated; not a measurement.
{"formula": "Ca11Re4O24", "space_group": "I4_1", "property": "band gap", "method": {"name": "HSE06, without phonons or spin–orbit coupling", "program": "dft", "known_error": "In our one test on a magnet of a 4d or 5d metal HSE06's gap was about 2 eV wider than the measured one, and in 44 magnetic insulators of 3d metals it missed by 0.7 eV on average."}, "notes": ["The least direct gap is taken within one spin.", "HSE06's band edges were sought on its k-mesh, at points where the ground state's bands lie at or near their edges, and where its own levels pointed to a narrower gap. So a place that symmetry doesn't fix is usually taken from those bands, and is only rough.", "HSE06 with spin–orbit coupling isn't set up here for magnets.", "Spin–orbit coupling, which is left out, may change this gap.", "An atomic sphere holds only a third to three quarters of a 4d or 5d ion's spin.", "Coordinates of k are in the reciprocal axes of the conventional cell.", "The remaining notes are on the crystal's structure and ground state.", "Without a U, r²SCAN can turn an insulating oxide or halide with moments into a metal.", "The magnetic orders were compared without spin–orbit coupling, which is strong on Re, and can change which is lowest.", "r²SCAN can give a metal moments that are too large, or that the real one lacks, and can choose the wrong order."], "caution": "Some of these results are doubtful; see the notes after them.", "structure": {"cell": {"a": 11.023, "c": 16.282}, "sites": [["Ca", "4a", 0, 0, 0], ["Ca", "4a", 0, 0, 0.2098], ["Ca", "4a", 0, 0, 0.5107], ["Ca", "8b", 0.0182, 0.2787, 0.0849], ["Ca", "8b", 0.0186, 0.7816, 0.6743], ["Ca", "8b", 0.1986, 0.2689, 0.5161], ["Ca", "8b", 0.201, 0.7681, 0.2469], ["Re", "8b", 0.0009, 0.2486, 0.8796], ["Re", "8b", 0.0001, 0.2412, 0.3805], ["O", "8b", 0.0122, 0.1945, 0.2665], ["O", "8b", 0.0131, 0.708, 0.4949], ["O", "8b", 0.0841, 0.6707, 0.9636], ["O", "8b", 0.0869, 0.1694, 0.7955], ["O", "8b", 0.1045, 0.3824, 0.8602], ["O", "8b", 0.1042, 0.883, 0.8993], ["O", "8b", 0.1023, 0.6844, 0.8007], ["O", "8b", 0.107, 0.1821, 0.9569], ["O", "8b", 0.1047, 0.6134, 0.347], ["O", "8b", 0.1103, 0.1165, 0.4157], ["O", "8b", 0.133, 0.3444, 0.3706], ["O", "8b", 0.1459, 0.835, 0.3892]], "relaxed_in": "r²SCAN", "starting_structure": "a measured one from the Crystallography Open Database"}, "values": {"band_gap_eV": 0.79, "gap_type": "indirect", "valence_top_at": "zone-boundary point k = (0, 0, 1)", "conduction_bottom_at": "Γ", "least_direct_gap_eV": 0.91, "least_direct_gap_at": "near k = (0.11, 0, 0.33)", "band_gap_with_spin_orbit_eV": null, "sizes_of_the_largest_moments_within_atomic_spheres_μB": {"Re": 0.4}}, "ground_state": {"method": "r²SCAN", "program": "dft", "energy_above_hull_meV_per_atom": 1, "band_gap_eV": 0.0, "band_gap_with_spin_orbit_eV": 0.0, "magnetic_order": "ferromagnetic", "kind_of_order_is_decided_in_this_method": false}, "notes_on_the_results": {"notes": ["Both edges belong to the majority spin.", "HSE06 can hold up moments and open a false gap in a compound of a 4d or 5d metal that is really a metal, as many ruthenates and molybdates are.", "The structure was relaxed as a metal's, since r²SCAN leaves it no gap.", "The remaining notes are on the crystal's structure and ground state.", "The magnetic order is undecided, since the lowest states are too close to rank with confidence.", "The ground state's Fermi level lies about 0.3 eV above a gap of about 2.1 eV, with 4 electrons between them for every 78 atoms."]}, "run_times": {"this_property": ["HSE06 single point with band energies, 3 runs (78 atoms, 9 k-points, bands at 3 k-points, spin-polarised): 4.8 to 8.3 min each on 32 vCPUs (Intel Xeon), summing to 21 min.", "PBEsol+U single point, 2 runs (78 atoms, 4 k-points, spin-polarised): 69 to 98 s each on 4 vCPUs (Intel Xeon).", "PBEsol+U search for the lowest filling of the orbitals (78 atoms, 4 k-points, spin-polarised, light settings): 6.3 min on 16 vCPUs (Intel Xeon).", "Together these used 13 vCPU-hours."]}}